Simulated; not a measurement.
{"formula": "C12H10Cl3N2Sb", "space_group": "P-1", "property": "electric field gradients and quadrupole couplings", "method": {"name": "r²SCAN+rVV10", "program": "dft", "known_error": "In our tests on 74 crystals, 83 quadrupole couplings of various elements lay typically 10% from the measured ones, and within 25% four times in five, though small ones can be far off."}, "notes": ["The gradients are for atoms at rest. Vzz is the tensor's principal value of largest size. A coupling is the size of eQVzz/h, for the isotope's tabulated quadrupole moment Q (Stone, IAEA, INDC(NDS)-0833, 2021). A site's number counts its element's sites in the structure's order.", "Spin–orbit coupling is left out, which can move the gradients at and beside Sb. In our tests it moved some heavy elements' by next to nothing, and Bi's in Bi₂Se₃ by over half.", "Our tests had no ²H, and no ¹⁴N in a molecule. Where water or a CH₃, NH₃ or NH₄ group turns, a measured coupling is an average, and can be far smaller.", "The remaining notes are on the crystal's structure and ground state.", "The gap in r²SCAN+rVV10 is typically 20 to 30% too narrow, by our tests."], "caution": "Some of these results are doubtful; see the notes after them.", "values": {"sites": {"N1": {"Vzz_1e21_V_per_m2": -4.73, "asymmetry": 0.07, "isotope": "14N", "quadrupole_coupling_size_MHz": 2.34, "highest_NQR_line_MHz": 1.8}, "N2": {"Vzz_1e21_V_per_m2": -6.52, "asymmetry": 0.15, "isotope": "14N", "quadrupole_coupling_size_MHz": 3.22, "highest_NQR_line_MHz": 2.54}, "H1": {"Vzz_1e21_V_per_m2": 2.71, "asymmetry": 0.09, "isotope": "2H", "quadrupole_coupling_size_MHz": 0.187, "highest_NQR_line_MHz": 0.144}, "H2": {"Vzz_1e21_V_per_m2": 2.85, "asymmetry": 0.07, "isotope": "2H", "quadrupole_coupling_size_MHz": 0.197, "highest_NQR_line_MHz": 0.151}, "H3": {"Vzz_1e21_V_per_m2": 2.75, "asymmetry": 0.07, "isotope": "2H", "quadrupole_coupling_size_MHz": 0.19, "highest_NQR_line_MHz": 0.146}, "H4": {"Vzz_1e21_V_per_m2": 2.77, "asymmetry": 0.09, "isotope": "2H", "quadrupole_coupling_size_MHz": 0.192, "highest_NQR_line_MHz": 0.148}, "H5": {"Vzz_1e21_V_per_m2": 2.78, "asymmetry": 0.06, "isotope": "2H", "quadrupole_coupling_size_MHz": 0.192, "highest_NQR_line_MHz": 0.147}, "H6": {"Vzz_1e21_V_per_m2": 2.69, "asymmetry": 0.09, "isotope": "2H", "quadrupole_coupling_size_MHz": 0.186, "highest_NQR_line_MHz": 0.144}, "H7": {"Vzz_1e21_V_per_m2": 2.7, "asymmetry": 0.09, "isotope": "2H", "quadrupole_coupling_size_MHz": 0.186, "highest_NQR_line_MHz": 0.144}, "H8": {"Vzz_1e21_V_per_m2": 2.83, "asymmetry": 0.08, "isotope": "2H", "quadrupole_coupling_size_MHz": 0.196, "highest_NQR_line_MHz": 0.151}, "H9": {"Vzz_1e21_V_per_m2": 2.73, "asymmetry": 0.07, "isotope": "2H", "quadrupole_coupling_size_MHz": 0.188, "highest_NQR_line_MHz": 0.145}, "H10": {"Vzz_1e21_V_per_m2": 2.75, "asymmetry": 0.09, "isotope": "2H", "quadrupole_coupling_size_MHz": 0.19, "highest_NQR_line_MHz": 0.147}, "C1": {"Vzz_1e21_V_per_m2": 3.02, "asymmetry": 0.96}, "C2": {"Vzz_1e21_V_per_m2": 2.71, "asymmetry": 0.12}, "C3": {"Vzz_1e21_V_per_m2": 3.2, "asymmetry": 0.95}, "C4": {"Vzz_1e21_V_per_m2": 3.1, "asymmetry": 0.83}, "C5": {"Vzz_1e21_V_per_m2": 3.81, "asymmetry": 0.13}, "C6": {"Vzz_1e21_V_per_m2": 2.91, "asymmetry": 0.09}, "C7": {"Vzz_1e21_V_per_m2": 3.02, "asymmetry": 0.06}, "C8": {"Vzz_1e21_V_per_m2": 3.17, "asymmetry": 0.48}, "C9": {"Vzz_1e21_V_per_m2": 2.9, "asymmetry": 0.88}, "C10": {"Vzz_1e21_V_per_m2": 3.7, "asymmetry": 0.16}, "C11": {"Vzz_1e21_V_per_m2": 3.05, "asymmetry": 0.12}, "C12": {"Vzz_1e21_V_per_m2": 3.25, "asymmetry": 0.45}, "Sb": {"Vzz_1e21_V_per_m2": -15.6, "asymmetry": 0.38, "isotope": "121Sb", "quadrupole_coupling_size_MHz": 205, "highest_NQR_line_MHz": 59.9}, "Cl1": {"Vzz_1e21_V_per_m2": 18.0, "asymmetry": 0.09, "Vzz_axis": "towards a neighbouring Sb", "isotope": "35Cl", "quadrupole_coupling_size_MHz": 35.6, "highest_NQR_line_MHz": 17.8}, "Cl2": {"Vzz_1e21_V_per_m2": -3.16, "asymmetry": 0.49, "Vzz_axis": "at 70° to the line to its nearest atom, an H", "isotope": "35Cl", "quadrupole_coupling_size_MHz": 6.25, "highest_NQR_line_MHz": 3.25}, "Cl3": {"Vzz_1e21_V_per_m2": 18.4, "asymmetry": 0.01, "Vzz_axis": "towards a neighbouring Sb", "isotope": "35Cl", "quadrupole_coupling_size_MHz": 36.4, "highest_NQR_line_MHz": 18.2}}}, "structure": {"cell": {"a": 8.879, "b": 8.995, "c": 9.318, "alpha": 79.52, "beta": 68.19, "gamma": 75.48}, "sites": [["N", "2i", 0.0794, 0.1264, 0.2121], ["N", "2i", 0.2666, 0.2389, 0.7236], ["H", "2i", 0.0843, 0.6936, 0.8553], ["H", "2i", 0.074, 0.506, 0.1293], ["H", "2i", 0.1635, 0.4065, 0.5852], ["H", "2i", 0.2548, 0.9595, 0.2775], ["H", "2i", 0.3139, 0.6025, 0.5921], ["H", "2i", 0.3081, 0.5733, 0.1482], ["H", "2i", 0.3802, 0.085, 0.864], ["H", "2i", 0.4248, 0.1412, 0.2705], ["H", "2i", 0.455, 0.737, 0.1216], ["H", "2i", 0.4922, 0.6796, 0.685], ["C", "2i", 0.0294, 0.2763, 0.1711], ["C", "2i", 0.1178, 0.3857, 0.1628], ["C", "2i", 0.2202, 0.0814, 0.2444], ["C", "2i", 0.249, 0.3803, 0.6487], ["C", "2i", 0.2625, 0.3418, 0.201], ["C", "2i", 0.3138, 0.1843, 0.2408], ["C", "2i", 0.3335, 0.4884, 0.6528], ["C", "2i", 0.3495, 0.4591, 0.1993], ["C", "2i", 0.3719, 0.2004, 0.8034], ["C", "2i", 0.4434, 0.4504, 0.7358], ["C", "2i", 0.4627, 0.3007, 0.8114], ["C", "2i", 0.47, 0.434, 0.2608], ["Sb", "2i", 0.0799, 0.0542, 0.7772], ["Cl", "2i", 0.0406, 0.773, 0.4033], ["Cl", "2i", 0.2371, 0.8237, 0.9796], ["Cl", "2i", 0.3023, 0.9173, 0.5708]], "relaxed_in": "r²SCAN+rVV10", "starting_structure": "a measured one from the Crystallography Open Database"}, "ground_state": {"method": "r²SCAN+rVV10", "program": "dft", "energy_above_hull_meV_per_atom": 225, "magnetic_order": "none"}, "notes_on_the_results": {"notes": ["By Löwdin's projections, Cl1's p orbital along the axis of Vzz holds 1.60 electrons, and the two across it 1.93 each on average; Cl2's p orbital along the axis of Vzz holds 1.93 electrons, and the two across it 1.83 each on average; Cl3's p orbital along the axis of Vzz holds 1.59 electrons, and the two across it 1.94 each on average. These counts move charge from anions to cations, so they compare only between sites with like neighbours, and to about 0.03 electron. In our tests such counts followed large changes of a gradient, but not always those of about 10%.", "Where the asymmetry is near 1, Vzz's sign and axis say little."]}, "run_times": {"this_property": ["r²SCAN+rVV10 single point with electric field gradients (56 atoms, 80 k-points): 31 s on 16 vCPUs (AMD EPYC).", "r²SCAN+rVV10 single point (56 atoms, 80 k-points): 60 s on 16 vCPUs (AMD EPYC).", "Together these used 24 vCPU-minutes."]}}